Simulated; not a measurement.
{"material": "amorphous SiO₂/largely crystalline HfO₂ with an oxide layer of 75% Ag and 25% Mg", "family": "dipole layers between amorphous silica and largely crystalline hafnia", "design": {"dopant": "Mg", "codopant": "Ag", "share": 75}, "added_cations_1e14_per_cm2": {"Ag": 5.44, "Mg": 1.81}, "method": "Learned potentials made this structure. NEP89 quenched the two films, and PET-MAD relaxed them, and then, with every mass set to 25 u, melted the middle of the stack at 5000 K, held it at 3200 K for 4.5 ps, cooled it to 1400 K in 9 ps and then to 100 K, and relaxed it. r²SCAN at 500 eV (PAW, Γ point, dipole correction) then relaxed it for up to 12 steps, towards 0.12 eV/Å. Atoms tagged 0 stayed where the potentials put them, and those tagged 2 moved as one body. The undoped stacks' and crystalline oxides' values were calculated beforehand in the DFT code, with the same PAW files. A threshold shift is the vacuum step of a blank, which is the same stack with a layer of HfO₂, less this stack's.", "check_against_measurements": "This method missed its check: for six elements, differences between mean shifts were 0.32 V off, where 0.25 was allowed and predicting no change gives 0.44. That supports a large change's direction, and not its size. The other quantities are unchecked. No measured shift was compared for Ag.", "limits": "There is no silicon channel, gate metal or fixed charge, and the layer was put at the interface by hand. The potentials have no explicit long-range electrostatics. PET-MAD's energies favour large dipoles more than r²SCAN's do, so it probably exaggerates differences between layers. The slab's free faces can set its gap. The melt's height is fixed by an assumed volume for each oxide, which the added thickness mostly repeats.", "note": "This is one small glass. Its step scatters from glass to glass by 0.6 to 1.2 V, depending on the layer, so only the mean of many is a prediction. A state's shares are as the DFT code divides it among the atoms, and another division would give other shares.", "zero_of_the_shifts": "The blank only adds HfO₂ to HfO₂, which should shift nothing, yet its vacuum step lies 0.26 ± 0.05 V from that of the stack with no layer, for an unknown cause. So the zero of these shifts is unsure by about that much, and those from the blank were mostly more negative than the measured ones.", "threshold_shift_of_all_cells_V": {"mean": -0.831, "standard_error": 0.078, "cells": 123, "mean_from_the_stack_with_no_layer": -0.569}, "r2SCAN": {"vacuum_step_hafnia_less_silica_eV": -0.532, "slab_gap_eV": 1.988, "highest_filled_state_shares": {"Si": 0.0, "O": 0.38, "Hf": 0.03, "Ag": 0.59, "Mg": 0.0}, "lowest_empty_state_shares": {"Si": 0.02, "O": 0.37, "Hf": 0.01, "Ag": 0.58, "Mg": 0.01}, "threshold_shift_V": -1.095, "largest_force_left_eV_per_angstrom": 0.095, "dopants": {"Ag": {"effective_coordination_number": 3.02, "oxygen_bond_angstrom": 2.325, "share_of_its_oxygens_on_Si": 0.62, "share_of_its_oxygens_on_Hf": 0.75}, "Mg": {"effective_coordination_number": 3.34, "oxygen_bond_angstrom": 1.94, "share_of_its_oxygens_on_Si": 0.88, "share_of_its_oxygens_on_Hf": 0.38}}, "Si_O_Si_bridges": 42, "oxygens_on_one_Si": 12, "O_O_bonds": 0}, "structure_from_the_learned_potentials": {"cell_angstrom": [10.5, 10.5, 28.0], "elements": "Si Si O O Si O O Si O Si Si Si O O O O Si Si O O O O Si O O O O O Si O Si O O O O O Si O Si O Si O O O O O O O O O Si O Si Si Si Si O Si O O O O O Si Si O O O O O O Si O O O O O O Hf O O O O O Hf O O Hf O Hf O O Hf O O O Hf Hf O Hf Hf O O Hf O O O O Hf Hf O Hf Hf Hf O O O O Hf O O O O O O O Hf O Hf Hf O O Hf O O O O Hf Hf Hf O Hf O O O Ag Ag Ag Ag O Ag O O Mg Mg O Ag", "tags": "1001111011100101110100101010010110101001110001111110100011100001001110101122122121122222211111211212222112122221212111122211111121222121212111221111111111111", "positions_angstrom": [[2.301, 2.427, 14.633], [10.06, 7.42, 6.26], [2.42, 7.739, 7.398], [3.686, 8.118, 9.73], [7.995, 2.31, 11.393], [0.472, 3.444, 9.325], [8.95, 5.064, 10.01], [6.4, 3.985, 6.806], [5.609, 10.311, 10.556], [2.528, 1.11, 12.081], [7.376, 0.712, 13.87], [7.18, 6.887, 5.954], [9.618, 8.591, 7.312], [4.099, 0.808, 12.433], [2.889, 2.609, 8.323], [0.824, 9.622, 10.121], [10.202, 4.116, 10.554], [7.432, 4.606, 9.601], [6.654, 5.325, 5.864], [0.616, 4.989, 11.498], [2.307, 5.9, 5.603], [6.117, 7.909, 5.223], [5.017, 4.972, 11.11], [0.992, 3.598, 6.797], [4.193, 4.145, 9.96], [8.722, 7.001, 5.394], [10.09, 5.787, 14.077], [6.251, 1.048, 8.37], [8.091, 9.01, 7.677], [6.308, 5.599, 10.222], [3.432, 8.661, 8.249], [2.299, 1.158, 10.477], [2.013, 2.403, 12.926], [0.709, 1.144, 8.244], [9.486, 2.941, 11.51], [4.889, 4.062, 7.376], [10.387, 6.896, 15.264], [2.571, 5.163, 8.077], [4.986, 8.916, 5.848], [1.981, 7.858, 11.696], [1.649, 0.243, 9.258], [1.637, 10.327, 12.61], [0.806, 8.001, 5.356], [0.138, 6.085, 7.021], [6.625, 2.439, 6.225], [6.458, 10.106, 13.072], [7.978, 0.899, 10.626], [2.55, 2.692, 17.218], [10.159, 8.836, 12.565], [7.124, 3.232, 10.417], [3.534, 7.69, 11.273], [2.778, 10.134, 8.241], [0.954, 9.124, 11.687], [1.266, 2.675, 8.132], [3.678, 4.028, 8.443], [6.469, 0.862, 6.746], [4.038, 6.21, 11.529], [5.151, 10.109, 12.088], [7.345, 2.084, 12.896], [7.447, 4.266, 8.006], [7.717, 10.283, 6.69], [4.834, 8.659, 7.454], [3.55, 8.438, 5.162], [6.874, 0.217, 9.648], [1.484, 5.181, 6.851], [7.299, 7.582, 7.44], [5.376, 4.189, 12.426], [7.723, 9.426, 9.173], [8.922, 0.338, 14.13], [5.354, 0.035, 5.821], [4.421, 8.682, 12.221], [2.321, 7.546, 5.784], [2.609, 9.814, 17.104], [5.496, 2.353, 17.795], [3.667, 4.408, 22.787], [6.112, 7.902, 22.835], [7.858, 9.606, 17.114], [6.432, 6.15, 21.023], [7.549, 0.902, 21.303], [2.686, 5.764, 16.929], [3.711, 6.147, 20.827], [1.497, 1.067, 15.16], [10.227, 7.898, 18.619], [8.966, 9.65, 20.826], [7.55, 4.402, 21.309], [8.92, 7.903, 22.784], [3.666, 0.903, 22.778], [2.301, 7.9, 21.305], [6.107, 0.898, 22.828], [1.215, 4.372, 17.219], [4.909, 7.662, 18.567], [1.403, 3.775, 15.013], [9.299, 9.621, 18.61], [5.466, 7.712, 15.771], [8.914, 0.904, 22.779], [4.939, 4.686, 18.484], [0.051, 9.7, 14.717], [10.214, 6.15, 22.412], [1.16, 7.91, 14.983], [2.301, 4.402, 21.309], [4.966, 9.648, 22.406], [6.431, 2.652, 21.021], [1.186, 9.651, 21.025], [6.621, 4.238, 17.456], [10.477, 0.833, 18.923], [6.111, 4.397, 22.838], [10.382, 10.115, 16.656], [8.96, 2.656, 20.827], [4.963, 6.149, 22.414], [2.297, 0.902, 21.307], [3.71, 2.658, 20.828], [9.143, 6.263, 18.643], [7.552, 7.9, 21.308], [3.81, 2.831, 18.726], [1.182, 6.15, 21.018], [5.437, 10.02, 17.828], [10.37, 5.987, 16.631], [7.754, 7.957, 19.196], [9.28, 2.648, 18.726], [8.918, 4.408, 22.784], [3.714, 9.648, 20.822], [1.18, 2.651, 21.017], [2.833, 0.93, 19.126], [2.486, 7.882, 19.227], [7.803, 4.292, 19.17], [10.31, 4.53, 18.737], [1.376, 0.902, 17.363], [7.86, 0.94, 19.084], [10.213, 9.65, 22.414], [3.527, 6.199, 18.691], [0.862, 7.898, 22.834], [0.857, 0.902, 22.836], [4.963, 2.651, 22.413], [6.357, 4.27, 15.414], [0.861, 4.398, 22.835], [7.985, 2.682, 17.124], [3.67, 7.901, 22.777], [3.691, 9.475, 18.682], [10.212, 2.651, 22.411], [6.505, 8.078, 17.449], [3.853, 2.621, 14.795], [6.797, 0.898, 17.259], [6.437, 9.649, 21.015], [8.96, 6.152, 20.826], [7.502, 6.177, 17.326], [9.431, 2.467, 15.166], [7.183, 7.837, 14.486], [4.425, 5.503, 15.448], [3.321, 8.084, 15.556], [9.26, 8.085, 15.121], [8.154, 5.032, 14.652], [2.438, 4.402, 19.164], [6.606, 1.166, 15.197], [5.531, 3.097, 14.009], [0.871, 4.507, 13.297], [0.073, 2.617, 17.109], [9.548, 6.795, 11.881]]}, "structure_after_r2SCAN": {"cell_angstrom": [10.5, 10.5, 28.0], "elements": "Si Si O O Si O O Si O Si Si Si O O O O Si Si O O O O Si O O O O O Si O Si O O O O O Si O Si O Si O O O O O O O O O Si O Si Si Si Si O Si O O O O O Si Si O O O O O O Si O O O O O O Hf O O O O O Hf O O Hf O Hf O O Hf O O O Hf Hf O Hf Hf O O Hf O O O O Hf Hf O Hf Hf Hf O O O O Hf O O O O O O O Hf O Hf Hf O O Hf O O O O Hf Hf Hf O Hf O O O Ag Ag Ag Ag O Ag O O Mg Mg O Ag", "tags": "1001111011100101110100101010010110101001110001111110100011100001001110101122122121122222211111211212222112122221212111122211111121222121212111221111111111111", "positions_angstrom": [[2.308, 2.596, 14.438], [10.06, 7.42, 6.26], [2.42, 7.739, 7.398], [3.686, 8.121, 9.725], [8.028, 2.377, 11.297], [0.437, 3.469, 9.278], [8.925, 5.157, 9.985], [6.4, 3.985, 6.806], [5.633, 10.348, 10.548], [2.49, 1.102, 12.035], [7.383, 0.828, 13.759], [7.18, 6.887, 5.954], [9.618, 8.591, 7.312], [4.034, 0.729, 12.413], [2.889, 2.609, 8.323], [0.811, 9.581, 10.054], [10.211, 4.211, 10.496], [7.415, 4.671, 9.577], [6.654, 5.325, 5.864], [0.657, 5.13, 11.338], [2.307, 5.9, 5.603], [6.117, 7.909, 5.223], [5.01, 5.01, 11.078], [0.992, 3.598, 6.797], [4.201, 4.147, 9.948], [8.722, 7.001, 5.394], [10.106, 6.032, 13.875], [6.251, 1.048, 8.37], [8.091, 9.01, 7.677], [6.278, 5.666, 10.17], [3.432, 8.661, 8.249], [2.299, 1.118, 10.433], [2.039, 2.471, 12.752], [0.709, 1.144, 8.244], [9.495, 3.04, 11.444], [4.889, 4.062, 7.376], [10.395, 7.122, 15.084], [2.571, 5.163, 8.077], [4.986, 8.916, 5.848], [1.995, 7.919, 11.719], [1.634, 0.223, 9.234], [1.504, 10.37, 12.565], [0.806, 8.001, 5.356], [0.138, 6.085, 7.021], [6.625, 2.439, 6.225], [6.478, 10.168, 13.021], [8.036, 0.966, 10.526], [2.582, 2.909, 16.968], [10.048, 8.832, 12.403], [7.114, 3.292, 10.364], [3.53, 7.703, 11.268], [2.778, 10.134, 8.241], [0.895, 9.118, 11.629], [1.266, 2.675, 8.132], [3.678, 4.028, 8.443], [6.469, 0.862, 6.746], [3.974, 6.2, 11.507], [5.154, 10.112, 12.066], [7.342, 2.158, 12.76], [7.447, 4.266, 8.006], [7.717, 10.283, 6.69], [4.834, 8.659, 7.454], [3.55, 8.438, 5.162], [6.896, 0.233, 9.638], [1.484, 5.181, 6.851], [7.299, 7.582, 7.44], [5.43, 4.262, 12.384], [7.723, 9.421, 9.173], [8.923, 0.473, 14.004], [5.354, 0.035, 5.821], [4.5, 8.644, 12.185], [2.321, 7.546, 5.784], [2.669, 10.05, 16.827], [5.525, 2.583, 17.574], [3.698, 4.638, 22.518], [6.143, 8.133, 22.565], [7.898, 9.862, 16.847], [6.463, 6.381, 20.753], [7.58, 1.133, 21.033], [2.725, 5.975, 16.64], [3.742, 6.378, 20.557], [1.463, 1.271, 14.976], [10.254, 8.109, 18.385], [8.996, 9.88, 20.556], [7.58, 4.632, 21.039], [8.95, 8.133, 22.514], [3.697, 1.134, 22.508], [2.331, 8.13, 21.035], [6.138, 1.128, 22.558], [1.245, 4.583, 16.994], [4.916, 7.86, 18.164], [1.453, 3.98, 14.776], [9.323, 9.828, 18.364], [5.623, 7.982, 15.399], [8.944, 1.135, 22.51], [4.949, 4.906, 18.231], [0.079, 9.891, 14.576], [10.244, 6.381, 22.142], [1.184, 8.105, 14.776], [2.331, 4.632, 21.039], [4.996, 9.879, 22.137], [6.462, 2.883, 20.751], [1.216, 9.882, 20.755], [6.645, 4.459, 17.234], [10.493, 1.069, 18.699], [6.142, 4.628, 22.569], [10.442, 10.291, 16.496], [8.99, 2.886, 20.557], [4.994, 6.379, 22.145], [2.328, 1.133, 21.038], [3.741, 2.889, 20.559], [9.166, 6.478, 18.384], [7.583, 8.13, 21.039], [3.834, 3.066, 18.468], [1.212, 6.38, 20.748], [5.484, 10.224, 17.596], [10.399, 6.184, 16.423], [7.778, 8.19, 18.91], [9.313, 2.869, 18.47], [8.948, 4.638, 22.515], [3.744, 9.878, 20.553], [1.211, 2.881, 20.748], [2.852, 1.148, 18.865], [2.526, 8.107, 18.955], [7.828, 4.53, 18.913], [10.328, 4.737, 18.502], [1.412, 1.121, 17.163], [7.878, 1.172, 18.847], [10.243, 9.88, 22.144], [3.549, 6.428, 18.411], [0.893, 8.129, 22.565], [0.887, 1.133, 22.566], [4.993, 2.881, 22.144], [6.381, 4.504, 15.202], [0.891, 4.629, 22.565], [8.014, 2.905, 16.871], [3.7, 8.132, 22.507], [3.729, 9.688, 18.409], [10.242, 2.882, 22.142], [6.565, 8.299, 17.118], [3.86, 2.73, 14.621], [6.818, 1.115, 17.066], [6.467, 9.88, 20.745], [8.99, 6.383, 20.556], [7.536, 6.389, 17.057], [9.464, 2.777, 14.882], [7.292, 7.925, 13.943], [4.474, 5.778, 15.171], [3.409, 8.356, 15.265], [9.255, 8.284, 15.019], [8.158, 5.263, 14.389], [2.447, 4.634, 18.889], [6.562, 1.384, 15.011], [5.581, 3.165, 13.965], [1.022, 4.905, 13.151], [0.108, 2.83, 16.86], [9.158, 6.881, 11.792]]}, "run_times": ["melt and quench of 2 cells with the learned potential PET-MAD, 64 runs (157 atoms): 2,581 to 6,597 s each on 4 vCPUs (AMD EPYC, Intel Xeon).", "r²SCAN relaxation, 125 runs (157 atoms): 120 to 1,118 s each on 16 vCPUs (AMD EPYC, Intel Xeon).", "HSE06 single point, 4 runs (157 atoms): 373 to 488 s each on 16 vCPUs (AMD EPYC)."]}